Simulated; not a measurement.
{"formula": "Sr2CoO2Cl2", "space_group": "I4/mmm", "property": "electric field gradients and quadrupole couplings", "method": {"name": "r²SCAN+U (U = 2.3 eV on Co)", "program": "dft", "known_error": "In our tests on 74 crystals, none a known magnet or with a U, 83 quadrupole couplings lay typically 10% from the measured ones, but small ones can be far off, and in four salts with nearly degenerate d orbitals Fe's Mössbauer splittings were mostly 1.6 to 3 times too large."}, "notes": ["The gradients are for atoms at rest. Vzz is the tensor's principal value of largest size. A coupling is the size of eQVzz/h, for the isotope's tabulated quadrupole moment Q (Stone, IAEA, INDC(NDS)-0833, 2021).", "The gradients are those of the magnetic state, whose order, uneven filling of the orbitals or slight distortion can give a site a gradient or an asymmetry that the structure's symmetry forbids. Where it makes a site's atoms differ, the largest is given. An NQR line leaves out the hyperfine field of that order, which would split it.", "The remaining notes are on the crystal's structure and ground state.", "In our tests on oxides, the gap in r²SCAN with a U missed measured ones by 0.5 eV on average, and was about as often too wide as too narrow.", "r²SCAN+U can choose the wrong magnetic order, or give one to a crystal that really has none."], "caution": "The crystal's structure or ground state is in some doubt; see the notes after the results.", "values": {"sites": {"Sr": {"Vzz_1e21_V_per_m2": 1.09, "asymmetry": 0.0, "isotope": "87Sr", "quadrupole_coupling_size_MHz": 8.01, "highest_NQR_line_MHz": 1.33}, "Co": {"Vzz_1e21_V_per_m2": -8.47, "asymmetry": 0.0, "isotope": "59Co", "quadrupole_coupling_size_MHz": 86.0, "highest_NQR_line_MHz": 18.4}, "O": {"Vzz_1e21_V_per_m2": 5.31, "asymmetry": 0.1, "isotope": "17O", "quadrupole_coupling_size_MHz": 3.29, "highest_NQR_line_MHz": 0.985}, "Cl": {"Vzz_1e21_V_per_m2": 1.43, "asymmetry": 0.0, "Vzz_axis": "along c (towards a neighbouring Co)", "isotope": "35Cl", "quadrupole_coupling_size_MHz": 2.82, "highest_NQR_line_MHz": 1.41}}}, "structure": {"cell": {"a": 4.057, "c": 15.214}, "sites": [["Sr", "4e", 0, 0, 0.3927], ["Co", "2a", 0, 0, 0], ["O", "4c", 0, 0.5, 0], ["Cl", "4e", 0, 0, 0.1799]], "relaxed_in": "r²SCAN+U (U = 2.3 eV on Co)", "starting_structure": "a calculated one from the Materials Project"}, "ground_state": {"method": "r²SCAN+U", "program": "dft", "energy_above_hull_meV_per_atom": 0, "magnetic_order": "antiferromagnetic"}, "notes_on_the_results": {"notes": ["By Löwdin's projections, Cl's p orbital along the axis of Vzz holds 1.82 electrons, and the two across it 1.83 each on average. These counts move charge from anions to cations, so they compare only between sites with like neighbours, and to about 0.03 electron. In our tests an imbalance of under 0.2 electron followed the gradient poorly.", "The remaining notes are on the crystal's structure and ground state.", "The electrons with a U may settle in several states, and this is the lowest that a search found in this cell."]}, "run_times": {"this_property": ["r²SCAN+U single point with electric field gradients (14 atoms, 160 k-points, spin-polarised): 16 s on 16 vCPUs (AMD EPYC).", "r²SCAN+U single point (14 atoms, 160 k-points, spin-polarised): 23 s on 16 vCPUs (AMD EPYC).", "Together these used 10 vCPU-minutes."]}}